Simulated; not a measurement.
{"formula": "CaPd4InSn2", "space_group": "R-3m", "property": "electric field gradients and quadrupole couplings", "method": {"name": "r²SCAN", "program": "our DFT code", "known_error": "In our tests on 74 crystals, 83 quadrupole couplings of various elements lay typically 10% from the measured ones, and within 25% four times in five, though small ones can be far off."}, "notes": ["The gradients are for atoms at rest. Vzz is the tensor's principal value of largest size. A coupling is the size of eQVzz/h, for the isotope's tabulated quadrupole moment Q (Stone, IAEA, INDC(NDS)-0833, 2021). A site's number counts its element's sites in the structure's order.", "Spin–orbit coupling is left out, which can move the gradients at and beside In and Sn. In our tests it moved some heavy elements' by next to nothing, and Bi's in Bi₂Se₃ by over half."], "caution": "Some of these results are doubtful; see the notes after them.", "values": {"sites": {"Ca": {"Vzz_1e21_V_per_m2": -0.63, "asymmetry": 0.0, "isotope": "43Ca", "quadrupole_coupling_size_MHz": 0.623, "highest_NQR_line_MHz": 0.134}, "Pd1": {"Vzz_1e21_V_per_m2": 1.54, "asymmetry": 0.0, "isotope": "105Pd", "quadrupole_coupling_size_MHz": 24.5, "highest_NQR_line_MHz": 7.36}, "Pd2": {"Vzz_1e21_V_per_m2": 2.75, "asymmetry": 0.0, "isotope": "105Pd", "quadrupole_coupling_size_MHz": 44.0, "highest_NQR_line_MHz": 13.2}, "In": {"Vzz_1e21_V_per_m2": -3.95, "asymmetry": 0.0, "Vzz_axis": "along c (towards a neighbouring Pd)", "isotope": "115In", "quadrupole_coupling_size_MHz": 73.7, "highest_NQR_line_MHz": 12.3}, "Sn": {"Vzz_1e21_V_per_m2": 6.65, "asymmetry": 0.0}}}, "structure": {"cell": {"a": 4.677, "c": 23.615}, "sites": [["Ca", "3a", 0, 0, 0], ["Pd", "6c", 0, 0, 0.131], ["Pd", "6c", 0, 0, 0.3874], ["In", "3b", 0, 0, 0.5], ["Sn", "6c", 0, 0, 0.2527]], "relaxed_in": "r²SCAN", "starting_structure": "a calculated one from the Alexandria database"}, "ground_state": {"method": "r²SCAN", "program": "our DFT code", "energy_above_hull_meV_per_atom": 69, "magnetic_order": "none"}, "notes_on_the_results": {"notes": ["By Löwdin's projections, In's p orbital along the axis of Vzz holds 0.71 electrons, and the two across it 0.72 each on average. These counts move charge from anions to cations, so they compare only between sites with like neighbours, and to about 0.03 electron. In our tests an imbalance of under 0.2 electron followed the gradient poorly.", "The gradient at Pd1 and Pd2 is what is left of large parts that cancel. In our repeats of gradients over 0.3 × 10²¹ V/m² that passed our other checks, our DFT code's and VASP's sizes differed by over a quarter at 3 of 36 sites of Pd and 12 of 55 of Pt.", "At Ca, Pd1, Pd2 and Sn, a coarser mesh of k-points may change the gradient by up to a quarter, or by 0.04 × 10²¹ V/m² where it is small."]}, "run_times": {"this_property": ["Our DFT code, r²SCAN single point with electric field gradients, 2 runs (8 atoms): 9 s (1,372 k-points) and 15 s (2,916 k-points) on 16 vCPUs (AMD EPYC).", "Our DFT code, r²SCAN single point (8 atoms, 784 k-points): 27 s on 4 vCPUs (AMD EPYC).", "Together these used 8.2 vCPU-minutes."]}}